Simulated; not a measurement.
{"formula": "C15H22N2", "space_group": "P2_1", "property": "spin–orbit splittings at the band edges", "method": {"name": "r²SCAN with spin–orbit coupling", "program": "dft", "known_error": "In our tests on 11 semiconductors with no atom heavier than tellurium, r²SCAN's split-off energies were typically 5% under the measured ones (in Carrier and Wei, arXiv:cond-mat/0403409), while its gaps are usually too narrow, and its spin splittings have had only one test against measurement (Sakano et al., arXiv:1205.3005)."}, "notes": ["The bands, and so the gap, were made self-consistent with spin–orbit coupling, with no atom moved.", "Coordinates of k are in the reciprocal axes of the conventional cell.", "The remaining notes are on the crystal's structure and ground state.", "In a crystal of molecules, the gap in r²SCAN+rVV10 was typically 35 to 45% narrower than by G₀W₀ in our tests."], "structure": {"cell": {"a": 8.461, "b": 7.996, "c": 9.73, "beta": 94.58}, "sites": [["C", "2a", 0.0402, 0, 0.2319], ["C", "2a", 0.0763, 0.6276, 0.7868], ["C", "2a", 0.0857, 0.9389, 0.3642], ["C", "2a", 0.1121, 0.9368, 0.118], ["C", "2a", 0.1944, 0.4348, 0.3745], ["C", "2a", 0.2012, 0.8164, 0.3811], ["C", "2a", 0.227, 0.8142, 0.137], ["C", "2a", 0.248, 0.421, 0.128], ["C", "2a", 0.2744, 0.7518, 0.2685], ["C", "2a", 0.3163, 0.1031, 0.6498], ["C", "2a", 0.3245, 0.4536, 0.2742], ["C", "2a", 0.4117, 0.1128, 0.8992], ["C", "2a", 0.4277, 0.3632, 0.7494], ["C", "2a", 0.4462, 0.1721, 0.7545], ["C", "2a", 0.4464, 0.3166, 0.3114], ["H", "2a", 0.0321, -0.0106, 0.4527], ["H", "2a", 0.0779, 0.9828, 0.0153], ["H", "2a", 0.0914, 0.5128, 0.3452], ["H", "2a", 0.1542, 0.3051, 0.3738], ["H", "2a", 0.1518, 0.509, 0.1023], ["H", "2a", 0.2043, 0.1665, 0.6646], ["H", "2a", 0.1975, 0.2952, 0.1227], ["H", "2a", 0.2403, 0.4664, 0.4793], ["H", "2a", 0.2382, 0.7704, 0.4833], ["H", "2a", 0.2799, 0.7662, 0.0476], ["H", "2a", 0.293, 0.1547, 0.9197], ["H", "2a", 0.296, 0.9701, 0.6623], ["H", "2a", 0.3045, 0.3936, 0.7634], ["H", "2a", 0.3328, 0.4306, 0.0498], ["H", "2a", 0.3471, 0.1273, 0.5449], ["H", "2a", 0.3845, 0.1966, 0.3042], ["H", "2a", 0.4126, 0.977, 0.9076], ["H", "2a", 0.4563, 0.4133, 0.6499], ["H", "2a", 0.4588, 0.8105, 0.7577], ["H", "2a", 0.4946, 0.1646, 0.9799], ["H", "2a", 0.4986, 0.3305, 0.417], ["H", "2a", 0.501, 0.4278, 0.8299], ["N", "2a", 0.1706, 0.7322, 0.8028], ["N", "2a", 0.3933, 0.6267, 0.2913]], "relaxed_in": "r²SCAN+rVV10", "starting_structure": "a measured one from the Crystallography Open Database"}, "values": {"r²SCAN_gap_without_the_coupling_eV": 2.62, "r²SCAN_gap_with_the_coupling_eV": 2.62, "valence_top_at": "zone-boundary point k = (0.5, 0, 0)", "conduction_bottom_at": "near k = (0.5, 0.33, 0)", "valence_spin_splitting_meV": 0, "valence_spin_splitting_coefficient_α_eV_Å": "under 0.05", "conduction_spin_splitting_meV": 0}, "ground_state": {"method": "r²SCAN+rVV10", "program": "dft", "energy_above_hull_meV_per_atom": 140, "magnetic_order": "none"}, "notes_on_the_results": {"notes": ["Without the coupling, neither edge is a threefold level that lies clear of the other bands, so no split-off energy is given.", "Spins at the valence edge: the band's two branches lie within 1 meV of each other. Near the zone-boundary point k = (0.5, 0, 0) they have no splitting that is linear in k, or one with a coefficient under 0.05 eV Å.", "Spins at the conduction edge: the band's two branches lie within 1 meV of each other. The edge lies 0.131 Å⁻¹ from the zone-boundary point k = (0.5, 0.5, 0), where time reversal makes them meet, and 5.7 meV lower than the band there. That is more than the splitting, so the edge has been moved by something else, and no linear coefficient describes it.", "The remaining notes are on the crystal's structure and ground state.", "Its volume ends 6% smaller than in the measured structure from which it began. The calculation leaves out thermal and zero-point expansion."]}, "run_times": {"this_property": ["r²SCAN single point, 2 runs (78 atoms): 22 s (72 k-points) and 24 s (3×3×3 k-mesh) on 16 vCPUs.", "r²SCAN single point with band energies, 3 runs (78 atoms, 3×3×3 k-mesh): from 52 s (bands at 35 k-points) to 88 s (bands at 31 k-points) on 16 vCPUs (Intel Xeon), summing to 3.6 min.", "r²SCAN+SOC single point with band energies (78 atoms, 3×3×3 k-mesh, with a search for the band edges over many further k-points): 4.7 min on 16 vCPUs (Intel Xeon).", "Together these used 2.4 vCPU-hours."]}}